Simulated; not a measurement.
{"guest": "Ir", "face": "Pd(111)", "about": "Ir in place of Pd, from the face inwards. That bears on whether it gathers at the face of a growing film of Pd, or is buried in it.", "method": "Plane-wave PAW DFT in VASP 6.6.1, with its usual datasets at 450 eV. rev-vdW-DF2 made the structures, from the proposals of the learned potential PET-MAD. RPBE, BEEF-vdW and r²SCAN+rVV10 are single points on those, with all lengths scaled to each one's own lattice. The face is an ideal one, in a small cell with no other defect, and energies are electronic unless they say otherwise. The slab is Pd54, 11.3 Å thick with its lowest 18 atoms held, in a cell of 0.60 nm² by 24.8 Å. Its k-mesh is 3×3 for structures and 4×4 shifted for energies, which are extrapolated from a Gaussian smearing of 0.2 eV, and have a dipole correction. The slab's runs have no spin, and each state was tested for a magnet from one start in rev-vdW-DF2. Against rev-vdW-DF2's, lengths are +1.8% in RPBE, +1.8% in BEEF-vdW, -0.3% in r²SCAN+rVV10. The guest is counted from solid Ir, and the atom that it replaces from solid Pd.", "search": "One Pd atom was replaced in each of 3 of its planes. At each site, PET-MAD relaxed 32 starts up to 1.5 Å off the site, and DFT the lowest one or two that stayed within 2.4 Å of it and left the other atoms on theirs. Any structure in which whole planes of the film had slid was set aside, even if lower, since these values are for the unfaulted film. The guest may be lower between the atoms, on top of the face, or where a neighbour has filled the site, none of which is sought here, and nor is any barrier.", "known_errors": ["Our check against measurements, mostly quoted ones, had only lone atoms in pure metals, with no halogen and only two on a lattice site. It added the interstitials' zero-point energies. For the deepest H's energy against the enthalpy of solution in the bulk, in 14 cases (H), rev-vdW-DF2 was off by a mean 0.11 eV (24% of their mean size), and by 21% in the changes between them, which met our mark. The first figure is 42% in RPBE, 52% in BEEF-vdW and 23% in r²SCAN+rVV10. For the face's state against the deepest, beside the enthalpy of segregation, in 15 cases (C, S, Si and H), rev-vdW-DF2 was off by a mean 0.29 eV (23% of their mean size), and by 56% in the changes between them, which missed our mark. The first figure is 25% in RPBE, 25% in BEEF-vdW and 30% in r²SCAN+rVV10. Those on a lattice site were off by 0.70 eV (50%) and 0.75 eV (79%), against measurements that we had marked beforehand as weak.", "In random samples, the differences between a case's states and tops moved by a mean 0.01 eV (1% of their mean size) and at most 0.10 eV, in 174 cases, with two more k-points each way in rev-vdW-DF2. Lone atoms' formation energies then moved by a mean 0.01 eV (1% of their mean size) and at most 0.14 eV, in 171 cases. The Bader charges' grid wasn't tested.", "Our DFT code, a second code with its own datasets, differed on the energies between states and tops by a mean 0.02 eV (1% of their mean size) and at most 0.14 eV, in 122 cases, and in r²SCAN+rVV10 by a mean 0.02 eV (1% of their mean size) and at most 0.15 eV, in 122 cases. It didn't repeat the formation energies.", "On lattice sites, a larger slab moved those differences in rev-vdW-DF2 by a mean 0.11 eV (13% of their mean size) and at most 0.53 eV, in 18 cases, and the formation energies by a mean 0.09 eV (5% of their mean size) and at most 0.59 eV, in 20 cases.", "Between the atoms, a larger slab moved those differences in rev-vdW-DF2 by a mean 0.08 eV (4% of their mean size) and at most 0.37 eV, in 9 cases, and the formation energies by a mean 0.05 eV (4% of their mean size) and at most 0.20 eV, in 9 cases.", "With three times the starts, on the same potential, 1 of 119 states and 1 of 15 tops were new or over 0.05 eV lower."], "sites": [{"site_under_the_outermost_atoms_Å": 0.0, "the_guest_lies": "in the site", "formation_energy_eV": {"rev-vdW-DF2": 0.82, "RPBE": 0.87, "BEEF-vdW": 0.93, "r²SCAN+rVV10": 0.86, "range": "0.11 eV, 13% of their mean size", "signs": "agree"}, "energy_over_that_at_4.5_Å_eV": {"rev-vdW-DF2": 0.46, "RPBE": 0.44, "BEEF-vdW": 0.45, "r²SCAN+rVV10": 0.45, "range": "0.02 eV, 4% of their mean size", "signs": "agree"}, "in_rev-vdW-DF2": {"move_off_the_site_Å": 0.17, "height_over_the_clean_face's_outermost_atoms_Å": -0.17, "nearest_neighbours_Å": {"Pd": [2.65, 2.65, 2.65, 2.73, 2.73, 2.73, 2.73, 2.73, 2.73]}, "bader_charge_e": -0.03, "largest_move_of_a_film_atom_Å": 0.04, "it_and_its_neighbours_Å": "Ir 0.00 0.00 -0.17; Pd 0.00 -1.60 -2.28; Pd -1.39 0.80 -2.28; Pd 1.39 0.80 -2.28; Pd -1.36 -2.36 0.02; Pd 1.36 -2.36 0.02; Pd -2.73 0.00 0.02; Pd -1.36 2.36 0.02; Pd 2.73 0.00 0.02; Pd 1.36 2.36 0.02"}}, {"site_under_the_outermost_atoms_Å": 2.3, "the_guest_lies": "in the site", "formation_energy_eV": {"rev-vdW-DF2": 0.4, "RPBE": 0.47, "BEEF-vdW": 0.51, "r²SCAN+rVV10": 0.44, "range": "0.11 eV, 24% of their mean size", "signs": "agree"}, "energy_over_that_at_4.5_Å_eV": {"rev-vdW-DF2": 0.03, "RPBE": 0.03, "BEEF-vdW": 0.03, "r²SCAN+rVV10": 0.03, "range": "0.00 eV, of values near zero", "signs": "too near zero to tell"}, "in_rev-vdW-DF2": {"move_off_the_site_Å": 0.0, "height_over_the_clean_face's_outermost_atoms_Å": -2.26, "nearest_neighbours_Å": {"Pd": [2.73, 2.73, 2.73, 2.74, 2.74, 2.74, 2.76, 2.76, 2.76, 2.76, 2.76, 2.76]}, "bader_charge_e": 0.04, "largest_move_of_a_film_atom_Å": 0.04, "it_and_its_neighbours_Å": "Ir 0.00 0.00 -2.26; Pd 1.37 0.79 -4.49; Pd -1.37 0.79 -4.49; Pd 0.00 -1.58 -4.49; Pd -1.37 -0.79 -0.03; Pd 1.37 -0.79 -0.03; Pd 0.00 1.58 -0.03; Pd 2.76 0.00 -2.27; Pd 1.38 2.39 -2.27; Pd -1.38 2.39 -2.27; Pd 1.38 -2.39 -2.27; Pd -2.76 0.00 -2.27; Pd -1.38 -2.39 -2.27"}}, {"site_under_the_outermost_atoms_Å": 4.5, "the_guest_lies": "in the site", "formation_energy_eV": {"rev-vdW-DF2": 0.36, "RPBE": 0.44, "BEEF-vdW": 0.48, "r²SCAN+rVV10": 0.41, "range": "0.12 eV, 28% of their mean size", "signs": "agree"}, "in_rev-vdW-DF2": {"move_off_the_site_Å": 0.01, "height_over_the_clean_face's_outermost_atoms_Å": -4.5, "nearest_neighbours_Å": {"Pd": [2.72, 2.72, 2.72, 2.74, 2.74, 2.75, 2.75, 2.75, 2.75, 2.75, 2.75, 2.75]}, "bader_charge_e": 0.01, "largest_move_of_a_film_atom_Å": 0.04, "it_and_its_neighbours_Å": "Ir 0.00 0.00 -4.50; Pd 1.37 -0.79 -2.29; Pd -1.37 -0.79 -2.29; Pd 0.00 1.59 -2.29; Pd -1.37 0.79 -6.75; Pd 0.00 -1.58 -6.75; Pd 1.37 0.79 -6.75; Pd -1.38 -2.38 -4.52; Pd 1.38 -2.38 -4.52; Pd -2.75 0.00 -4.52; Pd 2.75 0.00 -4.52; Pd -1.38 2.39 -4.52; Pd 1.38 2.39 -4.52"}}], "run_times": ["rev-vdW-DF2 single points on a crystal at several volumes in VASP, 2 runs (1 atoms): 359 to 374 s each on 16 vCPUs (AMD EPYC).", "RPBE single points on a crystal at several volumes in VASP, 2 runs (1 atoms): 25 to 35 s each on 16 vCPUs (AMD EPYC).", "BEEF-vdW single points on a crystal at several volumes in VASP, 2 runs (1 atoms): 225 to 226 s each on 16 vCPUs (Intel Xeon).", "r²SCAN+rVV10 single points on a crystal at several volumes in VASP, 2 runs (1 atoms): 80 to 84 s each on 16 vCPUs (AMD EPYC).", "a search with the learned potential PET-MAD, 4 runs (54 atoms): 36 to 63 s each on 16 vCPUs (AMD EPYC).", "rev-vdW-DF2 relaxation of a slab in VASP, with the learned potential PET-MAD choosing the steps, 5 runs (54 atoms): 521 to 805 s each on 16 vCPUs (AMD EPYC, Intel Xeon).", "rev-vdW-DF2 single point on a slab in VASP, with Bader's charges by critic2, 4 runs (54 atoms): 573 to 949 s each on 16 vCPUs (AMD EPYC, Intel Xeon).", "RPBE, BEEF-vdW and r²SCAN+rVV10 single points on a slab in VASP, 4 runs (54 atoms): 1,892 to 4,413 s each on 16 vCPUs (AMD EPYC, Intel Xeon).", "rev-vdW-DF2 test for spin in VASP, 4 runs (54 atoms): 1,528 to 2,483 s each on 16 vCPUs (AMD EPYC)."]}